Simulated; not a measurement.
{"formula": "Mg5Ag4Al4", "space_group": "I4/m", "property": "electric field gradients and quadrupole couplings", "method": {"name": "r²SCAN", "program": "dft", "known_error": "In our tests on 74 crystals, 83 quadrupole couplings of various elements lay typically 10% from the measured ones, and within 25% four times in five, though small ones can be far off."}, "notes": ["The gradients are for atoms at rest. Vzz is the tensor's principal value of largest size. A coupling is the size of eQVzz/h, for the isotope's tabulated quadrupole moment Q (Stone, IAEA, INDC(NDS)-0833, 2021). A site's number counts its element's sites in the structure's order."], "caution": "Some of these results are doubtful; see the notes after them.", "values": {"sites": {"Mg1": {"Vzz_1e21_V_per_m2": 2.44, "asymmetry": 0.0, "isotope": "25Mg", "quadrupole_coupling_size_MHz": 11.7, "highest_NQR_line_MHz": 3.52}, "Mg2": {"Vzz_1e21_V_per_m2": 0.34, "asymmetry": 0.2, "isotope": "25Mg", "quadrupole_coupling_size_MHz": 1.64, "highest_NQR_line_MHz": 0.487}, "Ag": {"Vzz_1e21_V_per_m2": -1.48, "asymmetry": 0.32}, "Al": {"Vzz_1e21_V_per_m2": 1.14, "asymmetry": 0.22, "Vzz_axis": "at right angles to c", "isotope": "27Al", "quadrupole_coupling_size_MHz": 4.02, "highest_NQR_line_MHz": 1.2}}}, "structure": {"cell": {"a": 11.119, "c": 3.953}, "sites": [["Mg", "2a", 0, 0, 0], ["Mg", "8h", 0.2934, 0.3654, 0], ["Ag", "8h", 0.0553, 0.2394, 0], ["Al", "8h", 0.1022, 0.5769, 0]], "relaxed_in": "r²SCAN", "starting_structure": "a calculated one from the Alexandria database"}, "ground_state": {"method": "r²SCAN", "program": "dft", "energy_above_hull_meV_per_atom": 76, "magnetic_order": "none"}, "notes_on_the_results": {"notes": ["By Löwdin's projections, Al's p orbital along the axis of Vzz holds 0.90 electrons, and the two across it 0.90 each on average. These counts move charge from anions to cations, so they compare only between sites with like neighbours, and to about 0.03 electron. In our tests an imbalance of under 0.2 electron followed the gradient poorly.", "At Mg1, Mg2 and Ag, a coarser mesh of k-points may change the gradient by up to a quarter, or by 0.04 × 10²¹ V/m² where it is small."]}, "run_times": {"this_property": ["r²SCAN single point with electric field gradients, 2 runs (13 atoms): 8 s (375 k-points) and 12 s (768 k-points) on 16 vCPUs (AMD EPYC).", "r²SCAN single point (13 atoms, 375 k-points): 10 s on 16 vCPUs (AMD EPYC).", "Together these used 8.0 vCPU-minutes."]}}